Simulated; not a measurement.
{"formula": "SrY2Se3", "space_group": "P-3m1", "property": "optical response and colour of a metal", "method": {"name": "r²SCAN+rVV10", "program": "dft", "known_error": "In our tests on 21 metals, its reflectance near 633 nm missed the measured one by 4 percentage points in the median, but by 19 to 28 in copper, TiN and AuAl₂, and in an earlier test by 38 in VN."}, "notes": ["The spectrum is that of independent particles, without local fields or spin–orbit coupling. The free electrons' damping isn't calculated, but taken as 0.1 eV. The transitions between bands are smeared by 0.1 eV, and their lifetimes, which would smooth peaks and dips, are left out.", "A reflectance is a flat surface's at normal incidence, and the colour is that of its mirror reflection in daylight. They and ε are means over polarisations. The film is free-standing and has that mean ε, and the sunlight is AM1.5G. The sphere is far smaller than the wavelength, and a value for a range is a mean over photon energy. The dip is the lowest clear local minimum from 390 to 750 nm, and its place is only rough.", "The lowest plasmon is taken as the first energy at which ε₁ rises through zero with an ε₂ under 2, or under 5 if that zero is sharp. The strongest peak of energy loss can lie far higher."], "values": {"unscreened_plasma_energy_of_free_electrons_eV": 3.22, "least_unscreened_plasma_energy_over_polarisations_eV": 1.8, "polarisation_of_plasmon_and_onset": "across c", "lowest_plasmon_eV": 2.28, "interband_onset_eV": null, "width_of_clear_window_above_plasmon_eV": 0.0, "reflectance_percent": {"450 nm": 7, "550 nm": 32, "633 nm": 60, "650 nm": 63}, "permittivity_at_633_nm": {"ε1": -3.6, "ε2": 2.8}, "dip_in_reflectance": {"wavelength_nm": 440, "reflectance_percent": 6}, "interband_ε2": {"0.5 eV": 12, "0.75 eV": 3.3, "1 eV": 25, "1.25 eV": 18, "1.5 eV": 7.6, "2 eV": 2.5, "3 eV": 0.71, "5 eV": 6.5}, "plasmonic_quality_−ε1/ε2_at_633_nm": 1.3, "colour_CIELAB": {"L*": 66, "a*": 16, "b*": 53, "C*": 55}, "sunlight_absorbed_by_an_opaque_piece_percent": 45, "daylight_through_a_10_nm_film_percent": 81, "width_of_hyperbolic_range_eV": 0.55, "absorption_of_a_small_sphere_in_water_um2_per_um3": {"400 to 700 nm": 33, "700 to 1350 nm": 14}, "mean_interband_ε2_from_800_to_2500_nm": 13}, "structure": {"cell": {"a": 4.157, "c": 10.225}, "sites": [["Sr", "1a", 0, 0, 0], ["Y", "2d", "1/3", "2/3", 0.3497], ["Se", "1b", 0, 0, 0.5], ["Se", "2d", "1/3", "2/3", 0.8159]], "relaxed_in": "r²SCAN+rVV10", "starting_structure": "a calculated one from the Open Quantum Materials Database"}, "ground_state": {"method": "r²SCAN+rVV10", "program": "dft", "energy_above_hull_meV_per_atom": 8, "magnetic_order": "none"}, "notes_on_the_results": {"notes": ["The free electrons' plasma energy is 3.22 eV (3.7 across c and 1.8 along c). The plasmon is given for light polarised across c, where the crystal conducts best. With the transitions between bands, the lowest plasmon lies at 2.28 eV, where that polarisation's ε₁ rises through zero and ε₂, with the free electrons' part, is 1.1. By axis, the lowest plasmons are: 2.28 eV across c and 2.68 eV (a zero at 0.40 eV is too damped) along c.", "Up to 8 eV, the mean ε₂ of the transitions between bands has a local peak of 34 at 1.1 eV. For light polarised across c, the ε₂ of the transitions between bands is already over 1 at 0.3 eV, the lowest energy that is looked at, so no onset is given. But it falls under 1 higher up. Counting only energies below 5 eV, it stays there longest from 2.30 eV, and that stretch ends at 3.29 eV. It is over 1 at the plasmon, so no clear window, in which it would stay under 1, opens there.", "At 633 nm, depending on the polarisation, it reflects 58% across c and 64% along c, a contrast of 6 points.", "Between 0.5 and 5 eV, a small sphere of it in water absorbs with its most prominent peak at 1.88 eV, where its cross-section for each volume is 77 μm² per μm³ and ε is −3.1 + 1.8i for the polarisation that absorbs most. The sphere's plasmon needs ε₁ near −3.5 and a small ε₂.", "From 0.45 eV to 1.00 eV the crystal is hyperbolic: ε₁ is negative for one polarisation and positive for another, and in both larger in size than ε₂. The loss matters least at 0.72 eV, where ε is −39 + 8.5i across c and 27 + 1.7i along c. Its lower end is set by the positive ε₁, and just beyond it ε is 5.0 + 5.9i along c. Its upper end is set by the positive ε₁, and just beyond it ε is 59 + 60i along c."]}, "run_times": {"this_property": ["r²SCAN+rVV10 single point with independent-particle optics (6 atoms, 540 k-points, 99 bands, k·p interpolation between the k-points): 62 s on 4 vCPUs (AMD EPYC)."]}}